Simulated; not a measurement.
{"material": "ZrO2 with Al on 3.12% of the cation sites and H on 1.56% of the anion sites, stress-free", "series": ["ZrO2 with 1 Al on cation sites and 1 X on anion sites, in a cell of 32 formula units, stress-free: the element X changes", "Fluorite oxides with 1 Al on cation sites and 1 H on anion sites, in a cell of 32 formula units, stress-free: the host changes", "ZrO2 with 1 X on cation sites and 1 H on anion sites, in a cell of 32 formula units, stress-free: the element X changes", "ZrO2 with n Al on cation sites and n H on anion sites, in a cell of 32 formula units, stress-free: the number n changes"], "method": "Plane-wave PAW DFT in our DFT code, with static nuclei, in a neutral periodic cell of 32 formula units, Zr31AlO63H. Structures were searched with the learned potential PET-MAD, which also proposed the steps, and relaxed on r²SCAN+rVV10's forces at the k-point (¼, ¼, ¼). Values in r²SCAN, PBEsol and LDA are each relaxed again in that functional, on its own lattice, and HSE06's are single points on the r²SCAN+rVV10 structures. Energies, gaps and charges are taken on four k-points that include Γ, after a search for lower electronic states, which also tries spin in the main method, and in the others if the gap is narrow. A gap is between the last filled and the first empty level there, a defect's included. The smooth cutoff is centred at 570 eV, or 510 eV in HSE06. The cell's edges are free and its angles held, but for the monoclinic phase's own. The polar phase's long axis is a, its polar and spacer layers alternate along b, and its polar axis is c. Space groups are those of the pure oxides. Each phase was tested for a plateau by relaxing its atoms further, towards 0.001 eV/Å, and then its cell if they moved, and any fall of over 0.5 meV per formula unit was kept. The cations are in one fixed quasi-random arrangement. Coordinations are Hoppe's effective ones, with their weighted bond lengths. PET-MAD tried each compensating vacancy or guest anion on each site in turn, separately in each stress-free phase. The search for the tetragonal phase leans against forms in which Hf and Zr lose their eighth bond, and of two searches for a sevenfold phase, one that keeps it whole is preferred to one that half collapses. Two cells' levels are lined up by the mean electrostatic potential at their O atoms. There is no vibrational, surface or interface energy.", "known_errors": ["The checks against measurements give mean differences, for r²SCAN+rVV10 unless another method is named. Our marks were set beforehand. A value's is in brackets, and changes between compositions or stresses have to be within 50% of their size, with 80% going the right way.", "The polar phase's lattice constants, against measured ones of HfO2 with Ce, Y or Zr and of ZrO2: 0.6% off on 16 values (mark 1%). This met our marks.", "The HSE06 gap, against a film of Hf0.5Zr0.5O2: 6% too high on 1 value (mark 10%). This met our marks.", "The tetragonal phase's energy over the monoclinic's at 0 K, against the heats of that change in hot HfO2 and ZrO2: 28% too high on 2 values (mark 30%); the change is 98% off. This missed our marks.", "Whether the dopants with which one lab found a high remanent polarisation (Y, La, Sr, Ba, Nd, Sm and Er) favour polar over monoclinic HfO2, at 6.25%, more than those with a low one (Al, Ga, In, Mg, Co and Ni): 42 of 42 pairs go the right way. This met our marks. The order within either group wasn't tested.", "Which way HfO2's phases move with more Y, Sr, Ba, Mg or Ce, against experiment: 5 of 6 go the right way. This met our marks. The wrong one is Mg's.", "Other dopants weren't checked, nor the effects of vacancies or strain.", "VASP's r²SCAN+rVV10 differs by 6% on 23 energies (of 36 meV per formula unit on average).", "In undoped crystals, on 33 energies (of 47 meV per formula unit on average), the differences from the RPA are 6% for r²SCAN+rVV10, 33% for r²SCAN, 13% for PBEsol, 35% for LDA and 50% for HSE06.", "A doped cell's stress-free phases are searched twice, the second time harder. So a lower form may remain.", "Another quasi-random arrangement of the dopants changed 84 energies between phases by 24% on average, and 28 meV per formula unit at most."], "energy_over_the_polar_phase_meV_per_formula_unit": {"monoclinic (P2₁/c)": {"r²SCAN+rVV10": -28.1, "r²SCAN": -45.9, "PBEsol": -46.8, "LDA": -33.3, "HSE06": -60.3, "methods_agree_on_the_sign": "yes"}, "antipolar orthorhombic (Pbca)": {"r²SCAN+rVV10": -5.5, "r²SCAN": -0.7, "PBEsol": -4.0, "LDA": -6.7, "HSE06": 2.1, "methods_agree_on_the_sign": "no"}, "tetragonal (P4₂/nmc)": {"r²SCAN+rVV10": 14.7, "r²SCAN": 18.2, "PBEsol": 15.2, "LDA": -1.9, "HSE06": 19.3, "methods_agree_on_the_sign": "too close to tell"}}, "lowest_of_these": {"r²SCAN+rVV10": "monoclinic", "r²SCAN": "monoclinic", "PBEsol": "monoclinic", "LDA": "monoclinic", "HSE06": "monoclinic"}, "changes": {"from": "ZrO2, stress-free", "the monoclinic (P2₁/c) phase's energy over the polar phase's, in meV per formula unit": {"r²SCAN+rVV10": 6.1, "r²SCAN": 4.5, "PBEsol": 5.9, "LDA": 6.2, "HSE06": 2.4, "methods_agree_on_the_sign": "yes"}, "the antipolar orthorhombic (Pbca) phase's energy over the polar phase's, in meV per formula unit": {"r²SCAN+rVV10": 8.3, "r²SCAN": 9.3, "PBEsol": 7.2, "LDA": 6.5, "HSE06": 9.5, "methods_agree_on_the_sign": "yes"}, "the tetragonal (P4₂/nmc) phase's energy over the polar phase's, in meV per formula unit": {"r²SCAN+rVV10": -12.1, "r²SCAN": -12.2, "PBEsol": -10.8, "LDA": -12.0, "HSE06": -12.4, "methods_agree_on_the_sign": "yes"}, "the polar phase's gap, in eV": {"r²SCAN+rVV10": -0.19, "r²SCAN": -0.19, "PBEsol": -0.17, "LDA": -0.18, "HSE06": -0.21, "methods_agree_on_the_sign": "yes"}, "the polar phase's last filled and first empty levels, in eV": {"HSE06": [0.06, -0.15]}}, "phases": {"polar orthorhombic (Pca2₁)": {"search": "PET-MAD relaxed 91 starts, of which 91 kept this phase, and r²SCAN+rVV10 refined 17.", "r²SCAN+rVV10": {"a_b_c_A": [5.268, 5.047, 5.064], "volume_per_cation_site_A3": 33.66, "by_element": {"Al": {"coordination": 5.8, "bond_A": 1.955, "bader_charge_e": 2.6}, "Zr": {"coordination": 6.7, "bond_A": 2.141, "bader_charge_e": 2.69}, "O": {"coordination": 3.4, "bond_A": 2.134, "bader_charge_e": -1.35}, "H": {"coordination": 2.9, "bond_A": 2.063, "bader_charge_e": -0.6}}, "mean_anion_shifts_from_fluorite_A": {"tetragonal_along_a": 0.368, "polar_along_c": 0.274, "antipolar_along_c": 0.282}, "rms_shift_from_the_pure_phase_A": 0.09}, "r²SCAN": {"a_b_c_A": [5.284, 5.058, 5.079]}, "PBEsol": {"a_b_c_A": [5.254, 5.038, 5.053]}, "LDA": {"a_b_c_A": [5.209, 5.003, 5.013]}, "gap_eV": {"r²SCAN+rVV10": 4.21, "r²SCAN": 4.21, "PBEsol": 3.7, "LDA": 3.72, "HSE06": 5.31}, "lowest_sites_found": [{"what": "H", "bonded_sites": ["Al", "Zr", "Zr", "Zr"], "nearest_dopant_A": 2.2}]}, "monoclinic (P2₁/c)": {"search": "PET-MAD relaxed 91 starts, of which 91 kept this phase, and r²SCAN+rVV10 refined 14.", "r²SCAN+rVV10": {"a_b_c_A": [5.31, 5.131, 5.207], "angles_deg": [90.0, 90.0, 99.3], "volume_per_cation_site_A3": 35.0, "by_element": {"Al": {"coordination": 4.9, "bond_A": 1.904, "bader_charge_e": 2.58}, "Zr": {"coordination": 6.7, "bond_A": 2.138, "bader_charge_e": 2.68}, "O": {"coordination": 3.4, "bond_A": 2.131, "bader_charge_e": -1.35}, "H": {"coordination": 2.4, "bond_A": 2.145, "bader_charge_e": -0.62}}}, "r²SCAN": {"a_b_c_A": [5.343, 5.152, 5.203], "angles_deg": [90.0, 90.0, 99.5]}, "PBEsol": {"a_b_c_A": [5.305, 5.126, 5.191], "angles_deg": [90.0, 90.0, 99.7]}, "LDA": {"a_b_c_A": [5.251, 5.085, 5.161], "angles_deg": [90.0, 90.0, 99.6]}, "gap_eV": {"r²SCAN+rVV10": 4.09, "r²SCAN": 4.15, "PBEsol": 3.53, "LDA": 3.47, "HSE06": 5.09}, "last_filled_and_first_empty_levels'_shifts_from_the_polar_phase_eV": {"HSE06": [0.11, -0.12]}, "lowest_sites_found": [{"what": "H", "bonded_sites": ["Al", "Zr", "Zr"], "nearest_dopant_A": 2.0}]}, "antipolar orthorhombic (Pbca)": {"search": "PET-MAD relaxed 91 starts, of which 91 kept this phase, and r²SCAN+rVV10 refined 17.", "r²SCAN+rVV10": {"a_b_c_A": [5.243, 5.023, 5.066], "volume_per_cation_site_A3": 33.36, "by_element": {"Al": {"coordination": 5.8, "bond_A": 1.976, "bader_charge_e": 2.59}, "Zr": {"coordination": 6.8, "bond_A": 2.146, "bader_charge_e": 2.69}, "H": {"coordination": 3.0, "bond_A": 2.12, "bader_charge_e": -0.62}, "O": {"coordination": 3.4, "bond_A": 2.138, "bader_charge_e": -1.35}}}, "r²SCAN": {"a_b_c_A": [5.253, 5.035, 5.08]}, "PBEsol": {"a_b_c_A": [5.232, 5.012, 5.055]}, "LDA": {"a_b_c_A": [5.195, 4.977, 5.014]}, "gap_eV": {"r²SCAN+rVV10": 4.23, "r²SCAN": 4.22, "PBEsol": 3.7, "LDA": 3.71, "HSE06": 5.32}, "last_filled_and_first_empty_levels'_shifts_from_the_polar_phase_eV": {"HSE06": [-0.06, -0.05]}, "lowest_sites_found": [{"what": "H", "bonded_sites": ["Al", "Zr", "Zr", "Zr"], "nearest_dopant_A": 2.2}]}, "tetragonal (P4₂/nmc)": {"search": "PET-MAD relaxed 91 starts, of which 91 kept this phase, and r²SCAN+rVV10 refined 9.", "r²SCAN+rVV10": {"a_b_c_A": [5.191, 5.07, 5.07], "volume_per_cation_site_A3": 33.36, "by_element": {"Al": {"coordination": 4.0, "bond_A": 1.829, "bader_charge_e": 2.58}, "Zr": {"coordination": 6.7, "bond_A": 2.151, "bader_charge_e": 2.69}, "O": {"coordination": 3.2, "bond_A": 2.136, "bader_charge_e": -1.36}, "H": {"coordination": 2.8, "bond_A": 2.099, "bader_charge_e": -0.61}}, "rms_shift_from_the_pure_phase_A": 0.1, "share_of_Hf_and_Zr_with_eight_bonds_of_those_that_vacancies_allow": 1}, "r²SCAN": {"a_b_c_A": [5.22, 5.081, 5.081]}, "PBEsol": {"a_b_c_A": [5.167, 5.058, 5.058]}, "LDA": {"a_b_c_A": [5.092, 5.023, 5.023]}, "gap_eV": {"r²SCAN+rVV10": 4.53, "r²SCAN": 4.55, "PBEsol": 3.96, "LDA": 3.9, "HSE06": 5.64}, "last_filled_and_first_empty_levels'_shifts_from_the_polar_phase_eV": {"HSE06": [-0.14, 0.19]}, "lowest_sites_found": [{"what": "H", "bonded_sites": ["Al", "Zr", "Zr", "Zr"], "nearest_dopant_A": 2.4}]}, "non-polar orthorhombic (Pbcn)": {"search": "PET-MAD relaxed 91 starts, of which 90 kept this phase, and r²SCAN+rVV10 refined 13.", "not_found": "In r²SCAN+rVV10 it relaxed to a structure nearer to the tetragonal phase. It ended 0.10 Å rms from the pure tetragonal phase, with 0 atoms over 0.7 Å from its sites, and 3% of the way to the polar phase. That end lies at +14.7 meV per formula unit from the polar phase."}}, "r²SCAN+rVV10_structure_of_the_polar_phase": {"cell_A": [[10.536, 0.0, 0.0], [0.0, 10.095, 0.0], [0.0, 0.0, 10.129]], "fractional_positions": {"Al": "0.0318 0.9950 0.0141", "Zr": "0.0161 0.0092 0.4982; 0.9853 0.2334 0.2392; 0.9845 0.2422 0.7514; 0.0147 0.5070 0.9997; 0.0132 0.5067 0.5004; 0.9865 0.7419 0.2503; 0.9843 0.7477 0.7549; 0.2355 0.0068 0.2487; 0.2263 0.0070 0.7558; 0.2625 0.2422 0.0039; 0.2652 0.2404 0.4996; 0.2348 0.5077 0.2520; 0.2335 0.5095 0.7482; 0.2646 0.7413 0.0010; 0.2642 0.7421 0.5013; 0.5130 0.0094 0.9998; 0.5145 0.0105 0.4986; 0.4863 0.2419 0.2500; 0.4816 0.2435 0.7494; 0.5160 0.5110 0.9985; 0.5153 0.5086 0.5000; 0.4859 0.7407 0.2502; 0.4831 0.7418 0.7495; 0.7361 0.0073 0.2456; 0.7300 0.0080 0.7467; 0.7615 0.2432 0.9991; 0.7672 0.2426 0.4971; 0.7357 0.5085 0.2483; 0.7355 0.5113 0.7493; 0.7693 0.7491 0.0002; 0.7660 0.7421 0.4991", "O": "0.1352 0.1361 0.1217; 0.1167 0.1445 0.3731; 0.1336 0.1457 0.6276; 0.0857 0.1214 0.8789; 0.0686 0.4039 0.1759; 0.1839 0.4103 0.4316; 0.0656 0.4094 0.6799; 0.1786 0.4027 0.9238; 0.1349 0.6403 0.1260; 0.1155 0.6430 0.3761; 0.1337 0.6438 0.6264; 0.1150 0.6428 0.8772; 0.0659 0.9080 0.1763; 0.1829 0.9097 0.4281; 0.0672 0.9071 0.6731; 0.1812 0.9088 0.9374; 0.3854 0.1059 0.1265; 0.3668 0.1054 0.3752; 0.3829 0.1058 0.6263; 0.3572 0.1102 0.8766; 0.3162 0.3388 0.1809; 0.4340 0.3397 0.4302; 0.3164 0.3421 0.6782; 0.4326 0.3414 0.9319; 0.3853 0.6047 0.1265; 0.3659 0.6062 0.3763; 0.3837 0.6068 0.6254; 0.3651 0.6061 0.8756; 0.3172 0.8380 0.1820; 0.4341 0.8396 0.4325; 0.3137 0.8405 0.6840; 0.4333 0.8413 0.9305; 0.6346 0.1438 0.1251; 0.6177 0.1441 0.3738; 0.6331 0.1461 0.6240; 0.6125 0.1453 0.8751; 0.5677 0.4099 0.1792; 0.6832 0.4092 0.4294; 0.5660 0.4121 0.6820; 0.6843 0.4132 0.9303; 0.6361 0.6451 0.1243; 0.6168 0.6427 0.3745; 0.6337 0.6452 0.6244; 0.6164 0.6483 0.8747; 0.5665 0.9098 0.1790; 0.6839 0.9107 0.4294; 0.5655 0.9118 0.6808; 0.6852 0.9168 0.9310; 0.8914 0.0982 0.1004; 0.8679 0.1043 0.3687; 0.8831 0.1031 0.6295; 0.8167 0.3351 0.1799; 0.9346 0.3379 0.4267; 0.8163 0.3427 0.6765; 0.9292 0.3389 0.9283; 0.8860 0.6049 0.1262; 0.8656 0.6048 0.3763; 0.8848 0.6085 0.6276; 0.8663 0.6123 0.8779; 0.8154 0.8364 0.1841; 0.9339 0.8406 0.4303; 0.8143 0.8403 0.6815; 0.9349 0.8602 0.9311", "H": "0.8423 0.1319 0.8582"}}, "run_times": ["one phase's search with PET-MAD, and its r²SCAN+rVV10 relaxations in our DFT code, 10 runs (96 atoms): 442 to 1,904 s each on 8 vCPUs (AMD EPYC, AMD EPYC 9755, Intel Xeon).", "tighter r²SCAN+rVV10 relaxations of the phases in our DFT code, 4 runs (96 atoms): 42 to 72 s each on 8 vCPUs (AMD EPYC 9755).", "r²SCAN+rVV10 single points in our DFT code, with a search for lower electronic states and Bader charges (96 atoms): 1,554 s on 8 vCPUs (AMD EPYC 9755).", "the phases, bands and saddle relaxed again in r²SCAN, in our DFT code, with steps from PET-MAD (96 atoms): 2,235 s on 8 vCPUs (AMD EPYC 9755).", "tighter r²SCAN relaxations of the phases in our DFT code (96 atoms): 193 s on 8 vCPUs (AMD EPYC 9755).", "r²SCAN single points in our DFT code, with a search for lower electronic states (96 atoms): 594 s on 8 vCPUs (AMD EPYC 9755).", "the phases, bands and saddle relaxed again in PBEsol, in our DFT code, with steps from PET-MAD (96 atoms): 1,418 s on 8 vCPUs (AMD EPYC 9755).", "tighter PBEsol relaxations of the phases in our DFT code (96 atoms): 140 s on 8 vCPUs (AMD EPYC 9755).", "PBEsol single points in our DFT code, with a search for lower electronic states (96 atoms): 134 s on 8 vCPUs (AMD EPYC 9755).", "the phases, bands and saddle relaxed again in LDA, in our DFT code, with steps from PET-MAD (96 atoms): 1,450 s on 8 vCPUs (AMD EPYC 9755).", "tighter LDA relaxations of the phases in our DFT code (96 atoms): 127 s on 8 vCPUs (AMD EPYC 9755).", "LDA single points in our DFT code, with a search for lower electronic states (96 atoms): 128 s on 8 vCPUs (AMD EPYC 9755).", "HSE06 single points in our DFT code, with a search for lower electronic states (96 atoms): 56 s on one H100."]}